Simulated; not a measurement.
{"formula": "Mg3AuBi", "space_group": "P2_1/m", "property": "band gap", "method": {"name": "HSE06, without phonons or spin–orbit coupling, but for the values that name the coupling", "program": "dft", "known_error": "In our tests HSE06 closed several narrow gaps, of up to 0.3 eV, and an optical one of 0.75 eV. A zero can also be false where the real crystal has a lower symmetry."}, "structure": {"cell": {"a": 7.361, "b": 4.397, "c": 7.717, "beta": 110.82}, "sites": [["Mg", "2e", 0.021, 0.25, 0.2197], ["Mg", "2e", 0.3301, 0.25, 0.9539], ["Mg", "2e", 0.6815, 0.25, 0.3877], ["Au", "2e", 0.0807, 0.25, 0.6176], ["Bi", "2e", 0.667, 0.25, 0.7865]], "relaxed_in": "r²SCAN", "starting_structure": "a calculated one from the Alexandria database"}, "values": {"band_gap_eV": 0.0, "band_gap_with_spin_orbit_eV": 0.0}, "ground_state": {"method": "r²SCAN", "program": "dft", "energy_above_hull_meV_per_atom": 94, "band_gap_eV": 0.0, "band_gap_with_spin_orbit_eV": 0.0, "magnetic_order": "none"}, "notes_on_the_results": {"notes": ["When HSE06 is made self-consistent with spin–orbit coupling, there is still no gap."]}, "run_times": {"this_property": ["HSE06 single point with band energies (10 atoms, 72 k-points, bands at 10 k-points): 36 s on 16 vCPUs (AMD EPYC).", "r²SCAN+SOC single point with band energies (10 atoms, 120 k-points, with a search for the band edges over many further k-points): 26 s on 16 vCPUs (AMD EPYC).", "HSE06+SOC single point with band energies (10 atoms, 72 k-points, bands at 4 k-points): 4.2 min on 32 vCPUs (AMD EPYC).", "Together these used 2.5 vCPU-hours."]}}